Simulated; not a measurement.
{"formula": "SrTiO3", "space_group": "P2_1/m", "property": "refractive index and optical absorption", "method": {"name": "r²SCAN by independent particles, moved to HSE06's gap, without excitons, local fields, phonons or spin–orbit coupling", "program": "dft", "known_error": "In our tests on 54 crystals with direct gaps over 1.2 eV, it missed the refractive index measured below the gap by 3% on average, while Abbe numbers were about a quarter too high, and absorption near the edge was often only half the measured."}, "notes": ["The onsets share the error of HSE06's gap. In our tests on 35 oxides of early transition metals to which it gave over 4 eV, HSE06's gap was always wider than the measured one, mostly an edge of absorption, by 1.0 eV on average.", "Coordinates of k are in the reciprocal axes of the conventional cell.", "The remaining notes are on the crystal's structure and ground state.", "In a wide-gap oxide of Ti, V, Nb, Ta, Mo or W, the gap in r²SCAN is typically 0 to 15% below the measured edge of absorption, by our tests."], "caution": "The crystal's structure or ground state is in some doubt; see the notes after the results.", "values": {"refractive_index_at_long_wavelengths": 1.82, "electronic_permittivity": 3.31, "refractive_index_at_589_nm": 1.85, "refractive_index_at_589_nm_by_polarisation": {"along b": 1.8, "along c": 1.83, "perpendicular to the bc plane": 1.92}, "birefringence_at_long_wavelengths": 0.117, "birefringence_at_589_nm": 0.124, "abbe_number": 36, "onset_of_direct_absorption_at_1_per_μm_eV": 5.94, "onset_above_band_gap_eV": 0.15, "onset_of_direct_absorption_at_10_per_μm_eV": 5.99, "direct_absorption_at_589_nm_per_μm": 0, "efficiency_of_an_ideal_solar_cell_0.5_μm_thick_by_direct_absorption_percent": 0.0}, "measured": ["Measured on SrTiO3 (cubic perovskite, Pm-3m): electronic permittivity 5.1 (single crystal, ellipsometry).", "Measured on SrTiO3 (perovskite, Pm-3m): electronic permittivity 5.2.", "Measured on SrTiO3 (Pm-3m): electronic permittivity 6.2 (square of refractive index).", "Measured on SrTiO3 (Pm-3m): refractive index 2.41 (visible light).", "Measured on SrTiO3 (cubic perovskite, Pm-3m): refractive index 2.38 (single crystal, n0).", "Measured on SrTiO3 (phase not stated): refractive index 2.38 (4.2 to 300 K).", "Measured on SrTiO3 (cubic, Pm-3m): refractive index 2.409 (at 589 nm, synthetic).", "Measured on SrTiO3 (cubic, Pm-3m): refractive index 2.4082 (at 589 nm).", "Measured on SrTiO3 (Pm-3m): refractive index 2.4028 (at 600 nm).", "Measured on SrTiO3 (cubic, Pm-3m): refractive index 2.41 (298 K).", "Measured on SrTiO3 (phase not stated): size of the birefringence 0.0024 (single crystal, fully 18O-substituted, approximate low-temperature maximum, under 1.40 kV/cm along [110], rotating analyzer).", "Measured on SrTiO3 (phase not stated): size of the birefringence 0.001 (single crystal, 99% 18O-substituted, ferroelectric, approximate low-temperature maximum, zero field, rotating analyzer)."], "structure": {"cell": {"a": 5.807, "b": 3.863, "c": 7.85, "beta": 111.88}, "sites": [["Sr", "2e", 0.0531, 0.25, 0.3073], ["Ti", "2e", 0.4811, 0.25, 0.8385], ["O", "2e", 0.1928, 0.25, 0.6422], ["O", "2e", 0.5648, 0.25, 0.1097], ["O", "2e", 0.7456, 0.25, 0.7814]], "relaxed_in": "r²SCAN", "starting_structure": "a calculated one from the Open Quantum Materials Database"}, "ground_state": {"method": "r²SCAN", "program": "dft", "energy_above_hull_meV_per_atom": 82, "magnetic_order": "none"}, "notes_on_the_results": {"notes": ["Every transition is moved up by 1.32 eV, which makes the least direct gap 5.94 eV, as in HSE06. The band gap in HSE06 is 5.79 eV, and without phonons nothing is absorbed between the two.", "The transition across r²SCAN's least direct gap, at a point near k = (0.41, 0.33, 0.07), is weak: its Kane energy 2|p|²/m is 0.56 eV, as a mean over polarisations. That is summed over the 2 transitions within about 0.03 eV of the lowest. The first transition at that point whose mean Kane energy is 1 eV or more lies 1.90 eV higher. But absorption is strong just above that gap, so the transition across the least direct gap doesn't describe the edge.", "The polarisations' onsets lie close together: their spread, from where one reaches 1 per μm to where all do, is 0.08 eV.", "Up to 13 eV, the mean ε₂, smoothed, has peaks of 5.2 at 8.1 eV and 5.1 at 9.4 eV.", "The remaining notes are on the crystal's structure and ground state.", "The crystal lies 82 meV per atom above another structure of this formula, one from the Materials Project in space group I4/mcm."]}, "run_times": {"this_property": ["HSE06 single point with band energies (10 atoms, 36 k-points, bands at 8 k-points): 13 s on 16 vCPUs (AMD EPYC).", "r²SCAN single point with independent-particle optics, 2 runs (10 atoms, 96 k-points): 9 s (1 k-point for the optics, 41 empty bands) and 7.3 min (54 empty bands) on 4 vCPUs (AMD EPYC).", "Together these used 33 vCPU-minutes."]}}